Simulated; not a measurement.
{"formula": "Ca2Pd3Bi2", "space_group": "C2/m", "property": "orbital make-up of the electronic states", "method": {"name": "r²SCAN, with Löwdin's projections of the states", "program": "our DFT code", "known_error": "In our tests on 61 crystals, our DFT code and VASP agreed within 0.05 eV on a centre and 1 point on a share nine times in ten, but another choice of orbitals often changes a share by 10 to 60% of itself, and typically moves a centre by 0.1 eV, or by 0.3 for an early metal's d and 0.7 for a metal's p."}, "notes": ["Our DFT code projects the states on free atoms' orbitals, made orthogonal by Löwdin's method, and our own script averages over energy, so counts and shares are approximate.", "A shell's centre is the mean energy of the middle 80% of its filled states, over all its element's atoms, and its marks are the means around their 10% and 90% points. Its count includes its share of the bonds, so a formally empty shell has one too.", "Energies are from the Fermi level, and states are counted down to −12 eV, or −17 for Bi 6s and Bi 6p. A shell may have gaps between its marks, so its centre is a mean and needn't be a level. Weight in a distant band can pull a mark far out, and the centre too.", "Densities of states are of both spins, and are converged to about 5%, except beside narrow peaks and in dips. Those at the Fermi level are averaged over about 0.1 eV, so beside a steep edge they take in its tail.", "The rest of the states lies in shells that aren't named, such as most elements' outer s, or in no orbital, as between the atoms. Most metals' empty p shells aren't projected on, so their neighbours' counts and shares take in part of that weight.", "The empty d shell of Ca is projected on for the shares, and not for the counts.", "The d shell of Ca is wide enough to take in part of the neighbours' states, so its weight at the Fermi level can be too high.", "These states are calculated without spin–orbit coupling, which would split Bi 6p."], "structure": {"cell": {"a": 11.253, "b": 4.401, "c": 7.066, "beta": 112.74}, "sites": [["Ca", "4i", 0.3742, 0, 0.2526], ["Pd", "2a", 0, 0, 0], ["Pd", "4i", 0.1024, 0, 0.431], ["Bi", "4i", 0.3443, 0, 0.7654]], "relaxed_in": "r²SCAN", "starting_structure": "a calculated one from the Alexandria database"}, "values": {"filled_shells": {"Pd 4d": {"electrons_per_atom": 9.5, "centre_eV": -2.75, "lower_mark_eV": -4.1, "upper_mark_eV": -1.4}, "Bi 6s": {"electrons_per_atom": 1.8, "centre_eV": -11.31, "lower_mark_eV": -11.9, "upper_mark_eV": -6.2}, "Bi 6p": {"electrons_per_atom": 3.9, "centre_eV": -2.99, "lower_mark_eV": -4.9, "upper_mark_eV": -0.6}}, "states_at_the_fermi_level_per_eV_per_atom": 0.44, "mean_states_per_eV_per_atom_in_ranges_from_the_fermi_level": {"−1.5 to 0 eV": 0.61, "−0.3 to 0 eV": 0.48, "0 to 0.3 eV": 0.39, "0 to 1.5 eV": 0.39}, "shares_at_the_fermi_level_percent": {"Bi 6p": 34, "Pd 4d": 25, "Ca 3d": 22, "Bi 6s": 2, "the rest": 17}, "states_at_the_fermi_level_per_eV_per_atom_of_its_element": {"Ca 3d": 0.34, "Pd 4d": 0.25, "Bi 6s": 0.031, "Bi 6p": 0.53}}, "ground_state": {"method": "r²SCAN", "program": "our DFT code", "energy_above_hull_meV_per_atom": 72, "magnetic_order": "none"}, "notes_on_the_results": {"notes": ["Within 1.5 eV of the Fermi level the density of states, per eV and atom and averaged over about 0.1 eV, is highest (0.84) at the lower end of that range. Within 1.5 eV of the Fermi level it is lowest (0.30) at +1.45 eV."]}, "run_times": {"this_property": ["Our DFT code, r²SCAN single point with density of states, 2 runs (7 atoms, 486 k-points, 2,560-point k-mesh for the density of states): 36 to 37 s each on 16 vCPUs (AMD EPYC).", "Of these, the runs added for the analysis of the shells (methods run: r²SCAN) used 9.6 vCPU-minutes.", "Of these, the runs added for the analysis of the Fermi level (methods run: r²SCAN) used 9.9 vCPU-minutes.", "A calculation may also rest on runs that weren't added for it."]}}